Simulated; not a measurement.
{"material": "amorphous Be₀.₈Al₀.₂O₁.₁ on monolayer MoS₂", "family": "amorphous insulators on monolayer channels", "design": {"channel": "MoS2", "host": "Be", "guest": "Al", "share": 0.2, "nitrogen": 0}, "what": "one periodic stack of amorphous Be₀.₈Al₀.₂O₁.₁ and monolayer MoS₂, with two interfaces", "formula": "Al16Be64Mo12H8O92S24", "method": "A stack is periodic, with one perfect trigonal prismatic sheet of 12 formula units between the two faces of a film of the insulator. The film was melted and quenched alone by the learned potential PET-MAD, with every mass set to 25 u, and four hydrogens on each face, which extra anions balance (two H₂O in an oxide). Restraints kept it within 21 Å, the anions apart, and each hydrogen on an anion near its face. That potential, with D3's dispersion, laid the sheet on the film and set the stack's height. Then r²SCAN+rVV10 relaxed its atoms for up to about eight steps at Γ, and r²SCAN at one other k-point lined up the sheet and the film's middle by the potentials at their atoms. The insulator's edges are medians over 6 cells of the glass alone, which PET-MAD quenched and r²SCAN relaxed. They are from PBE0 with 1/ε∞ of exact exchange, in one snapshot of PET-MAD's zero-point and 300 K vibrations. The sheet is cut from the 2H crystal, as r²SCAN+rVV10 relaxes that. Its edges are the free sheet's in HSE06, each moved as spin–orbit coupling moves r²SCAN's. The code is our DFT code, but for the crystal, the spin–orbit shifts and the glass's ε∞, which are VASP's.", "check_against_measurements": {"summary": "This method failed its check, against 20 barriers for holes by photoemission on MoS₂ and WS₂ of one or more layers. A change of insulator was 1.31 eV off (root mean square), where 0.5 was allowed and predicting no change gives 1.28. The values were 1.0 eV off, and the worst, one each of TiO₂ and ZnO, 2.5 eV. Three changes of channel on silica were 0.95 eV off, against 0.57. Six conduction edges by internal photoemission were from 0.4 eV too low to 1.4 eV too high. These figures are from before hydrogen was tethered to the anions in the melt. The channel's gap, which the barrier for electrons subtracts, is unchecked, as are the density, the permittivity and the bonds.", "properties": {}}, "caveats": ["The barriers rest on the dipoles of the film's faces, which the potential and the assumed amount of hydrogen set, and the standard errors leave that out. The potential feels no long-range field, and nothing keeps a film unpolarised. So a stack's barriers are for the film's middle, between faces whose own can differ by 2 eV. An insulator that is grown on a sheet may meet it quite differently, and its screening of the sheet's gap isn't included.", "A stack has a gap if r²SCAN gives it over 0.3 eV at its one k-point. The others are averaged in, and the mean is unsound if they are the majority.", "By our own rule, a cell is partly crystallised if its cations' strongest Bragg peak is over half a perfect crystal's. Glassy ones have 0.15 to 0.4 of it, and some lie between.", "The hybrid's gaps of these glasses can miss those of real films by about 2 eV either way. Silica's is 9.9 eV against a measured 8.9 (Afanas'ev and Stesmans, 2000).", "The quick quench leaves defects in some films, such as molecules of water, or silicon with under four anions."], "this_stack": {"electron_barrier_ev": 3.762, "hole_barrier_ev": 2.151, "r2scan_gap_at_one_k_point_ev": 1.936}, "mean_of_all_stacks": {"electron_barrier_ev": 3.667, "hole_barrier_ev": 2.246, "percent_with_a_gap": 100.0}, "partly_crystallised": false, "strongest_bragg_peak_of_the_cations": 0.14, "closest_pair_across_without_hydrogen": {"atoms": "S–Be", "angstrom": 2.79}, "hydrogens_on_no_anion": 0, "oxygens_with_two_or_more_hydrogens": 2, "quench_ps": 15.0, "structure_from_learned_potential": {"lattice_angstrom": [[11.0, 0.0, 0.0], [-5.5, 9.526, 0.0], [0.0, 0.0, 25.425]], "sites_fractional": [["Mo", 0.1821, 0.6747, 0.0655], ["S", 0.8476, 0.339, 0.0056], ["S", 0.8476, 0.341, 0.1269], ["Mo", 0.3472, 0.0069, 0.0647], ["S", 0.0162, 0.6739, 0.0035], ["S", 0.0144, 0.6755, 0.1258], ["Mo", 0.1815, 0.174, 0.0641], ["S", 0.8488, 0.842, 0.0024], ["S", 0.8486, 0.8411, 0.1245], ["Mo", 0.3485, 0.5077, 0.0648], ["S", 0.015, 0.1754, 0.0032], ["S", 0.0157, 0.1729, 0.1255], ["Mo", 0.5141, 0.8405, 0.0648], ["S", 0.1814, 0.5084, 0.0046], ["S", 0.1828, 0.508, 0.1266], ["Mo", 0.5137, 0.3401, 0.0636], ["S", 0.1819, 0.0077, 0.003], ["S", 0.1801, 0.0074, 0.1255], ["Mo", 0.6815, 0.675, 0.0634], ["S", 0.3473, 0.3413, 0.0031], ["S", 0.3482, 0.3407, 0.1253], ["Mo", 0.8487, 0.0077, 0.0639], ["S", 0.5135, 0.6746, 0.003], ["S", 0.5159, 0.6747, 0.1256], ["Mo", 0.68, 0.1732, 0.0655], ["S", 0.3475, 0.8402, 0.0039], ["S", 0.3486, 0.8417, 0.1263], ["Mo", 0.849, 0.5074, 0.0646], ["S", 0.5143, 0.1727, 0.0035], ["S", 0.513, 0.1754, 0.1256], ["Mo", 0.0151, 0.8415, 0.0639], ["S", 0.682, 0.507, 0.0027], ["S", 0.6822, 0.5079, 0.1237], ["Mo", 0.0154, 0.3405, 0.0657], ["S", 0.6805, 0.0076, 0.0037], ["S", 0.6824, 0.007, 0.1257], ["Be", 0.8767, 0.8218, 0.2859], ["O", 0.2193, 0.4955, 0.6085], ["O", 0.1349, 0.6537, 0.5643], ["Be", 0.7253, 0.594, 0.4503], ["Al", 0.4767, 0.811, 0.8129], ["Be", 0.5467, 0.3347, 0.3452], ["O", 0.1403, 0.9144, 0.7925], ["Be", 0.1634, 0.0019, 0.2868], ["Be", 0.5222, 0.5307, 0.2869], ["O", 0.8185, 0.6888, 0.4941], ["Be", 0.2956, 0.7321, 0.5557], ["Be", 0.0177, 0.1277, 0.6122], ["Al", 0.0876, 0.9506, 0.6674], ["Be", 0.2415, 0.3433, 0.7827], ["Be", 0.6632, 0.6462, 0.3515], ["Be", 0.8136, 0.9874, 0.2399], ["O", 0.0029, 0.4184, 0.2734], ["Al", 0.0587, 0.3343, 0.3905], ["O", 0.0948, 0.8325, 0.3858], ["O", 0.4527, 0.004, 0.6203], ["O", 0.9454, 0.1297, 0.2471], ["O", 0.2021, 0.1401, 0.2601], ["O", 0.8394, 0.4593, 0.3445], ["Be", 0.997, 0.5985, 0.6008], ["O", 0.0496, 0.3839, 0.5209], ["O", 0.1428, 0.184, 0.7985], ["O", 0.5513, 0.073, 0.4572], ["Al", 0.5971, 0.2795, 0.8012], ["O", 0.839, 0.7136, 0.3303], ["O", 0.469, 0.3063, 0.4877], ["O", 0.6573, 0.9309, 0.8275], ["O", 0.9582, 0.2166, 0.3413], ["O", 0.1358, 0.4213, 0.8821], ["O", 0.4056, 0.628, 0.6857], ["Be", 0.5699, 0.1376, 0.3993], ["Be", 0.7816, 0.3526, 0.5903], ["Be", 0.4385, 0.9726, 0.5036], ["O", 0.573, 0.9902, 0.5397], ["Be", 0.9426, 0.2533, 0.2788], ["O", 0.8672, 0.3514, 0.8956], ["Be", 0.3253, 0.71, 0.4549], ["Be", 0.3473, 0.6308, 0.6313], ["O", 0.678, 0.2854, 0.6423], ["Be", 0.2138, 0.9657, 0.5498], ["Be", 0.0042, 0.471, 0.6634], ["Al", 0.7437, 0.0002, 0.5459], ["O", 0.5843, 0.4589, 0.5614], ["O", 0.7527, 0.8737, 0.5058], ["O", 0.1815, 0.9467, 0.6099], ["O", 0.3196, 0.8028, 0.4993], ["Be", 0.924, 0.3147, 0.7532], ["O", 0.3555, 0.416, 0.8313], ["O", 0.3736, 0.8746, 0.7832], ["O", 0.8543, 0.5499, 0.5706], ["O", 0.9077, 0.9422, 0.7938], ["O", 0.7459, 0.4627, 0.4619], ["O", 0.9779, 0.8024, 0.7084], ["Be", 0.5513, 0.7057, 0.7128], ["O", 0.1035, 0.8667, 0.5084], ["O", 0.928, 0.1284, 0.5659], ["O", 0.1373, 0.2788, 0.4391], ["Be", 0.206, 0.8151, 0.7845], ["O", 0.0263, 0.4119, 0.7121], ["Be", 0.8062, 0.1837, 0.3443], ["O", 0.8007, 0.4963, 0.2549], ["O", 0.1805, 0.6762, 0.3285], ["Be", 0.795, 0.6834, 0.7116], ["Al", 0.7526, 0.1106, 0.8183], ["Be", 0.3215, 0.2579, 0.2951], ["Be", 0.7831, 0.5478, 0.3165], ["Be", 0.5199, 0.8938, 0.3867], ["O", 0.9335, 0.9111, 0.4159], ["O", 0.6157, 0.491, 0.3285], ["Be", 0.6799, 0.184, 0.7284], ["O", 0.6946, 0.7008, 0.8588], ["Be", 0.0512, 0.0989, 0.2735], ["Be", 0.4464, 0.3847, 0.5323], ["O", 0.0328, 0.6228, 0.6594], ["Al", 0.7558, 0.8451, 0.4366], ["O", 0.3922, 0.698, 0.8643], ["Be", 0.9717, 0.8445, 0.7723], ["O", 0.4067, 0.7567, 0.5947], ["Be", 0.698, 0.3937, 0.6866], ["O", 0.6118, 0.4324, 0.8308], ["Be", 0.6245, 0.3639, 0.5109], ["Be", 0.2126, 0.2064, 0.4106], ["O", 0.957, 0.9905, 0.6443], ["Be", 0.4487, 0.3579, 0.8256], ["O", 0.357, 0.0501, 0.5231], ["O", 0.0108, 0.9519, 0.3063], ["O", 0.4429, 0.2232, 0.3071], ["O", 0.6671, 0.9304, 0.4112], ["O", 0.6859, 0.3281, 0.7411], ["Al", 0.7261, 0.817, 0.802], ["Be", 0.9891, 0.096, 0.8152], ["O", 0.2885, 0.3625, 0.7225], ["O", 0.67, 0.667, 0.4132], ["O", 0.9453, 0.4062, 0.6075], ["Be", 0.8712, 0.5793, 0.504], ["Al", 0.422, 0.0565, 0.3058], ["Be", 0.7886, 0.7718, 0.5327], ["O", 0.6827, 0.9403, 0.6122], ["Be", 0.1122, 0.525, 0.3088], ["O", 0.7706, 0.7452, 0.5918], ["Al", 0.7853, 0.376, 0.4067], ["Al", 0.2312, 0.0958, 0.7764], ["Be", 0.0877, 0.4752, 0.5754], ["Be", 0.1249, 0.7336, 0.5104], ["Be", 0.6499, 0.1439, 0.5115], ["Al", 0.0904, 0.9205, 0.4442], ["Al", 0.2914, 0.5297, 0.8444], ["O", 0.3046, 0.3808, 0.5391], ["Be", 0.706, 0.0754, 0.4394], ["Be", 0.3029, 0.5086, 0.7233], ["O", 0.2317, 0.0973, 0.4418], ["O", 0.3888, 0.7516, 0.3997], ["Be", 0.2741, 0.645, 0.3644], ["Be", 0.2785, 0.4005, 0.3318], ["O", 0.5831, 0.5262, 0.2276], ["Be", 0.9305, 0.2298, 0.5245], ["O", 0.6639, 0.9495, 0.258], ["O", 0.0145, 0.6123, 0.4786], ["Al", 0.776, 0.8668, 0.6391], ["O", 0.2347, 0.512, 0.7778], ["Be", 0.3612, 0.152, 0.4808], ["Be", 0.7025, 0.5894, 0.8221], ["Be", 0.2239, 0.2392, 0.6849], ["O", 0.2448, 0.9301, 0.3001], ["Be", 0.9654, 0.8459, 0.3638], ["O", 0.5507, 0.7292, 0.7715], ["Be", 0.0914, 0.7268, 0.7061], ["O", 0.2049, 0.0981, 0.7063], ["Be", 0.8514, 0.3984, 0.2883], ["O", 0.5918, 0.2857, 0.3916], ["Be", 0.0888, 0.5186, 0.7655], ["Be", 0.173, 0.808, 0.3411], ["Be", 0.6519, 0.0786, 0.2621], ["O", 0.7675, 0.2152, 0.2877], ["O", 0.1998, 0.4776, 0.3514], ["O", 0.9728, 0.4021, 0.8034], ["O", 0.171, 0.2373, 0.6275], ["O", 0.4086, 0.2106, 0.7988], ["O", 0.7427, 0.1896, 0.3955], ["O", 0.7933, 0.837, 0.2433], ["Be", 0.5238, 0.9189, 0.5974], ["O", 0.6569, 0.1898, 0.8386], ["Al", 0.7216, 0.5682, 0.6031], ["O", 0.2473, 0.2603, 0.3551], ["Be", 0.9809, 0.3331, 0.8548], ["O", 0.9183, 0.166, 0.8464], ["O", 0.1077, 0.6705, 0.7614], ["O", 0.7964, 0.1628, 0.7506], ["O", 0.4983, 0.0092, 0.3565], ["O", 0.2279, 0.5533, 0.4618], ["O", 0.5347, 0.0718, 0.7111], ["O", 0.6942, 0.2842, 0.5381], ["Be", 0.2382, 0.3715, 0.5952], ["O", 0.9655, 0.4022, 0.4225], ["O", 0.7296, 0.5431, 0.6723], ["Be", 0.3017, 0.9355, 0.6387], ["O", 0.7922, 0.6851, 0.7763], ["O", 0.578, 0.6877, 0.3101], ["O", 0.5067, 0.0581, 0.2452], ["Be", 0.3958, 0.9405, 0.7271], ["O", 0.7047, 0.7619, 0.6937], ["O", 0.2546, 0.875, 0.6943], ["Be", 0.5555, 0.1293, 0.6523], ["Be", 0.65, 0.8045, 0.2708], ["Al", 0.204, 0.3997, 0.4908], ["O", 0.7948, 0.1375, 0.4921], ["Be", 0.0536, 0.5005, 0.4679], ["O", 0.3647, 0.4208, 0.2841], ["H", 0.508, 0.455, 0.2066], ["H", 0.8695, 0.5511, 0.2287], ["H", 0.6582, 0.502, 0.2305], ["H", 0.4577, 0.9787, 0.222], ["H", 0.6201, 0.6813, 0.8831], ["H", 0.8902, 0.4478, 0.8926], ["H", 0.7724, 0.2937, 0.8775], ["H", 0.147, 0.3762, 0.9126]]}, "structure_after_r2scan": {"lattice_angstrom": [[11.0, 0.0, 0.0], [-5.5, 9.526, 0.0], [0.0, 0.0, 25.425]], "sites_fractional": [["Mo", 0.2903, 0.683, 0.0621], ["S", 0.9586, 0.3488, 0.0022], ["S", 0.9573, 0.3501, 0.1245], ["Mo", 0.4569, 0.0166, 0.0622], ["S", 0.1235, 0.6821, 0.0005], ["S", 0.1236, 0.6831, 0.1236], ["Mo", 0.2891, 0.1817, 0.0618], ["S", 0.9572, 0.8503, 0.0003], ["S", 0.9571, 0.849, 0.1234], ["Mo", 0.4571, 0.5168, 0.0618], ["S", 0.1231, 0.1835, 0.0007], ["S", 0.1238, 0.1819, 0.1239], ["Mo", 0.6233, 0.8501, 0.0618], ["S", 0.2899, 0.5161, 0.0009], ["S", 0.2918, 0.5174, 0.1241], ["Mo", 0.6239, 0.3492, 0.0617], ["S", 0.2903, 0.0158, 0.0003], ["S", 0.2894, 0.0156, 0.1235], ["Mo", 0.7901, 0.6836, 0.0616], ["S", 0.4566, 0.3491, 0.0004], ["S", 0.4556, 0.3479, 0.1224], ["Mo", 0.9571, 0.0163, 0.0622], ["S", 0.6231, 0.6837, 0.0001], ["S", 0.6239, 0.6845, 0.1227], ["Mo", 0.7907, 0.1833, 0.0627], ["S", 0.4564, 0.85, 0.0005], ["S", 0.4567, 0.85, 0.1236], ["Mo", 0.9573, 0.516, 0.0623], ["S", 0.6243, 0.1823, 0.0007], ["S", 0.6238, 0.1836, 0.1237], ["Mo", 0.1235, 0.8492, 0.0618], ["S", 0.7908, 0.5163, 0.0005], ["S", 0.7901, 0.517, 0.1229], ["Mo", 0.1243, 0.3496, 0.0632], ["S", 0.7906, 0.0173, 0.0007], ["S", 0.7902, 0.0153, 0.1237], ["Be", 0.8667, 0.8277, 0.2835], ["O", 0.1891, 0.4885, 0.6103], ["O", 0.1186, 0.6567, 0.5641], ["Be", 0.7062, 0.594, 0.449], ["Al", 0.4457, 0.802, 0.8146], ["Be", 0.5333, 0.3396, 0.3446], ["O", 0.1099, 0.9094, 0.7945], ["Be", 0.1501, 0.0079, 0.2872], ["Be", 0.5115, 0.5346, 0.2838], ["O", 0.7986, 0.6948, 0.4914], ["Be", 0.2775, 0.7279, 0.554], ["Be", 0.9927, 0.1212, 0.6128], ["Al", 0.0598, 0.9449, 0.6686], ["Be", 0.2091, 0.3362, 0.7835], ["Be", 0.6504, 0.6522, 0.3488], ["Be", 0.8062, 0.995, 0.2327], ["O", 0.9878, 0.4206, 0.2737], ["Al", 0.0452, 0.3368, 0.3908], ["O", 0.0794, 0.8375, 0.3851], ["O", 0.4227, 0.9879, 0.6222], ["O", 0.9354, 0.1377, 0.2448], ["O", 0.1893, 0.1452, 0.2598], ["O", 0.8246, 0.4626, 0.3449], ["Be", 0.9894, 0.6262, 0.5999], ["O", 0.0303, 0.3825, 0.5215], ["O", 0.1095, 0.1773, 0.799], ["O", 0.5323, 0.0761, 0.4576], ["Al", 0.5637, 0.2712, 0.8045], ["O", 0.8266, 0.719, 0.3282], ["O", 0.4518, 0.3081, 0.4889], ["O", 0.6261, 0.9216, 0.829], ["O", 0.9436, 0.218, 0.3416], ["O", 0.1032, 0.4123, 0.8848], ["O", 0.3758, 0.6226, 0.6865], ["Be", 0.554, 0.1421, 0.3995], ["Be", 0.7495, 0.3197, 0.5962], ["Be", 0.4184, 0.9747, 0.5047], ["O", 0.5515, 0.9904, 0.5405], ["Be", 0.9277, 0.2552, 0.2788], ["O", 0.8305, 0.3414, 0.9012], ["Be", 0.3096, 0.7129, 0.4551], ["Be", 0.3205, 0.6243, 0.6312], ["O", 0.6491, 0.2657, 0.6471], ["Be", 0.192, 0.9657, 0.551], ["Be", 0.9706, 0.4662, 0.6634], ["Al", 0.7213, 0.9982, 0.5462], ["O", 0.5714, 0.4581, 0.5619], ["O", 0.7249, 0.8706, 0.5051], ["O", 0.1539, 0.938, 0.6112], ["O", 0.3013, 0.8059, 0.4987], ["Be", 0.8872, 0.3117, 0.7568], ["O", 0.3209, 0.4075, 0.8331], ["O", 0.3409, 0.8653, 0.7862], ["O", 0.8531, 0.5795, 0.569], ["O", 0.8766, 0.9345, 0.7945], ["O", 0.7303, 0.4648, 0.4631], ["O", 0.9492, 0.797, 0.71], ["Be", 0.5218, 0.6987, 0.7135], ["O", 0.0849, 0.8687, 0.5083], ["O", 0.9067, 0.1237, 0.5656], ["O", 0.1264, 0.2841, 0.4396], ["Be", 0.1744, 0.8084, 0.787], ["O", 0.9833, 0.4088, 0.7146], ["Be", 0.7905, 0.1831, 0.3452], ["O", 0.788, 0.4973, 0.2548], ["O", 0.166, 0.6797, 0.3278], ["Be", 0.7642, 0.674, 0.7127], ["Al", 0.7182, 0.1016, 0.8206], ["Be", 0.3101, 0.2631, 0.2943], ["Be", 0.7703, 0.552, 0.3164], ["Be", 0.5038, 0.8973, 0.3865], ["O", 0.9168, 0.9148, 0.4153], ["O", 0.6029, 0.4957, 0.3269], ["Be", 0.647, 0.178, 0.7294], ["O", 0.6648, 0.6937, 0.8603], ["Be", 0.0382, 0.1049, 0.2727], ["Be", 0.4296, 0.3851, 0.5343], ["O", 0.0123, 0.6225, 0.6588], ["Al", 0.7384, 0.8456, 0.4363], ["O", 0.3599, 0.689, 0.8659], ["Be", 0.9472, 0.8441, 0.7726], ["O", 0.3882, 0.7463, 0.5923], ["Be", 0.6676, 0.3838, 0.6884], ["O", 0.5778, 0.4235, 0.8343], ["Be", 0.6083, 0.3669, 0.5137], ["Be", 0.2018, 0.212, 0.4109], ["O", 0.9299, 0.9847, 0.6454], ["Be", 0.4152, 0.3497, 0.8285], ["O", 0.3368, 0.052, 0.5252], ["O", 0.9971, 0.9587, 0.3061], ["O", 0.4318, 0.2284, 0.3054], ["O", 0.6516, 0.9338, 0.4102], ["O", 0.6491, 0.3199, 0.7437], ["Al", 0.6952, 0.8068, 0.8026], ["Be", 0.9559, 0.0891, 0.8161], ["O", 0.2604, 0.3574, 0.7238], ["O", 0.6526, 0.6686, 0.4107], ["O", 0.9121, 0.3923, 0.6086], ["Be", 0.8584, 0.5903, 0.5042], ["Al", 0.4086, 0.0609, 0.3053], ["Be", 0.7629, 0.7699, 0.5322], ["O", 0.6597, 0.9399, 0.6129], ["Be", 0.0982, 0.5278, 0.3087], ["O", 0.7429, 0.7433, 0.5914], ["Al", 0.7709, 0.38, 0.4076], ["Al", 0.2004, 0.0904, 0.778], ["Be", 0.0564, 0.4672, 0.5771], ["Be", 0.1092, 0.7372, 0.5097], ["Be", 0.6301, 0.1445, 0.5121], ["Al", 0.0735, 0.9238, 0.444], ["Al", 0.257, 0.5214, 0.8456], ["O", 0.2878, 0.3829, 0.5417], ["Be", 0.6889, 0.0775, 0.4396], ["Be", 0.2749, 0.5039, 0.7246], ["O", 0.2169, 0.0999, 0.4417], ["O", 0.3725, 0.7545, 0.3996], ["Be", 0.259, 0.6482, 0.3639], ["Be", 0.2682, 0.4063, 0.3316], ["O", 0.5747, 0.5231, 0.2251], ["Be", 0.9114, 0.2281, 0.5248], ["O", 0.6542, 0.9544, 0.2499], ["O", 0.9996, 0.6172, 0.4773], ["Al", 0.7482, 0.8612, 0.6398], ["O", 0.2006, 0.5036, 0.7786], ["Be", 0.3437, 0.1538, 0.4822], ["Be", 0.6697, 0.5798, 0.8236], ["Be", 0.1962, 0.2336, 0.6862], ["O", 0.2309, 0.9349, 0.2998], ["Be", 0.9502, 0.8511, 0.3631], ["O", 0.5187, 0.7204, 0.7724], ["Be", 0.0639, 0.7206, 0.7075], ["O", 0.1761, 0.0922, 0.7078], ["Be", 0.8372, 0.4007, 0.2894], ["O", 0.5767, 0.2903, 0.3914], ["Be", 0.0538, 0.5128, 0.7674], ["Be", 0.1585, 0.8121, 0.3408], ["Be", 0.6392, 0.0807, 0.26], ["O", 0.7522, 0.2148, 0.2883], ["O", 0.1865, 0.4809, 0.3513], ["O", 0.9398, 0.3983, 0.8074], ["O", 0.1455, 0.2319, 0.6285], ["O", 0.3752, 0.2026, 0.8019], ["O", 0.7273, 0.1931, 0.3961], ["O", 0.7892, 0.8452, 0.2388], ["Be", 0.5002, 0.9107, 0.5972], ["O", 0.6244, 0.182, 0.8419], ["Al", 0.7091, 0.5707, 0.6029], ["O", 0.2378, 0.2664, 0.3551], ["Be", 0.9472, 0.3253, 0.8578], ["O", 0.8852, 0.1584, 0.8484], ["O", 0.0747, 0.6647, 0.7636], ["O", 0.7629, 0.1585, 0.7537], ["O", 0.4835, 0.0133, 0.3563], ["O", 0.2134, 0.5567, 0.4638], ["O", 0.502, 0.0601, 0.7142], ["O", 0.6733, 0.2818, 0.5415], ["Be", 0.2134, 0.3676, 0.5969], ["O", 0.9519, 0.4052, 0.4223], ["O", 0.7075, 0.5349, 0.6718], ["Be", 0.272, 0.9238, 0.6406], ["O", 0.7538, 0.6727, 0.7766], ["O", 0.5706, 0.6951, 0.3049], ["O", 0.492, 0.0589, 0.2447], ["Be", 0.364, 0.9297, 0.7301], ["O", 0.6741, 0.7524, 0.6935], ["O", 0.2253, 0.8671, 0.6966], ["Be", 0.5233, 0.1107, 0.6554], ["Be", 0.6432, 0.8111, 0.265], ["Al", 0.1879, 0.4021, 0.4927], ["O", 0.7745, 0.138, 0.4928], ["Be", 0.0376, 0.5042, 0.4679], ["O", 0.3532, 0.4265, 0.2832], ["H", 0.5017, 0.4454, 0.2054], ["H", 0.8582, 0.5514, 0.2288], ["H", 0.6522, 0.5021, 0.2304], ["H", 0.4422, 0.9766, 0.223], ["H", 0.5891, 0.6743, 0.8841], ["H", 0.8525, 0.4373, 0.896], ["H", 0.7366, 0.2825, 0.8824], ["H", 0.1186, 0.357, 0.9105]]}, "definitions": "The barrier for holes is the channel's valence edge less the insulator's, and that for electrons is the insulator's conduction edge less the channel's. By our own rule, the glass's valence edge passes over one filled level for every 20 anions, which in oxides usually puts it 0.2 to 0.7 eV under the highest, and with nitrogen can put it further. Its conduction edge passes over up to as many empty levels that are spread over fewer than ten atoms.", "run_times": ["r²SCAN and HSE06 on the channel in our DFT code, 2 runs (3 to 12 atoms): 8 to 30 s each on 16 vCPUs (AMD EPYC, Intel Xeon).", "melt, quench and vibrations of the glass with PET-MAD, 6 runs (147 atoms): 2,526 to 6,368 s each on 4 vCPUs (AMD EPYC).", "r²SCAN relaxation of the glass in our DFT code, 6 runs (147 atoms): 114 to 233 s each on 16 vCPUs (AMD EPYC).", "levels of the glass in our DFT code, once with HSE06 and twice with dielectric-dependent PBE0, 6 runs (147 atoms): 139 to 283 s each on 16 vCPUs (AMD EPYC, Intel Xeon).", "melt and quench of the film with PET-MAD, 16 runs (180 atoms): 2,249 to 5,730 s each on 4 vCPUs (AMD EPYC, Intel Xeon).", "relaxation of the sheet on the film with PET-MAD and D3, 16 runs (216 atoms): 363 to 1,248 s each on 4 vCPUs (AMD EPYC).", "r²SCAN+rVV10 relaxation of the stack in our DFT code, 16 runs (216 atoms): 49 to 238 s each on 16 vCPUs (AMD EPYC, Intel Xeon)."]}